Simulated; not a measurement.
{"formula": "Na2GaPuBr6", "space_group": "R3", "property": "magnetic ground state among collinear orders", "method": {"name": "r²SCAN+rVV10", "program": "dft", "known_error": "On compounds of Ce, Yb and the actinides in our tests, it told rightly whether a magnet has a net moment or is an antiferromagnet in 29 of 41, and gave moments to 30 of 43 that have no magnetic order."}, "notes": ["The moments are spins alone, and a site's is that within a sphere whose radius is about 0.4 of its atom's shortest bond.", "The values with spin–orbit coupling rest on a further run, with no atom moved and the spins started along c. All the others leave it out. A small change in an actinide's spin doesn't show that the coupling matters little.", "A partly filled 5f shell has several states in r²SCAN, and a calculation can end in one that is up to 0.1 eV per atom above the lowest, with another gap and another ranking of the magnetic orders.", "The moments on plutonium are the spins alone, without the orbital moment, which opposes the spin and is usually as large or larger. The real moments on plutonium, and their order, may be quite different, or they may vanish. With five 5f electrons plutonium's real moment is about 1 μB at most, and with six it is zero, so a larger spin here doesn't mean a larger real moment.", "r²SCAN puts the filled 5f levels of plutonium too high and the empty ones too low, so the real gap may be much wider than r²SCAN's, as it was by 1.5 to 2 eV in our tests of three dioxides.", "With spin–orbit coupling a gap in r²SCAN+rVV10 is usually too narrow, so it needn't be nearer the real one than the gap without."], "caution": "Some of these results are doubtful; see the notes after them.", "values": {"magnetic_order": "ferromagnetic", "kind_of_order_is_decided_in_this_method": false, "net_moment_μB_per_formula_unit": 5.0, "magnetisation_T": 0.18, "site_moments_μB": {"Pu": 4.8}, "with_spin_orbit": {"sizes_of_spin_moments_μB": {"Pu": 4.64}, "net_spin_moment_μB_per_formula_unit": 4.86}, "without_it_on_the_same_k_points": {"sizes_of_spin_moments_μB": {"Pu": 4.8}, "net_spin_moment_μB_per_formula_unit": 5.0}, "list_of_orders_from_another_structure_or_filling": [{"order": "spins opposed in 2/3 of the Pu–Pu pairs at 7.33 Å and 2/3 at 8.05 Å", "energy_meV_per_magnetic_atom": -29}, {"order": "parallel spins", "energy_meV_per_magnetic_atom": 0}, {"order": "spins opposed in 2/3 of the Pu–Pu pairs at 7.33 Å and 1/3 at 8.05 Å", "energy_meV_per_magnetic_atom": 0.2}, {"order": "spins opposed in none of the Pu–Pu pairs at 7.33 Å and all at 8.05 Å", "energy_meV_per_magnetic_atom": 0.4}]}, "structure": {"cell": {"a": 7.386, "c": 20.201}, "sites": [["Na", "3a", 0, 0, 0], ["Na", "3a", 0, 0, 0.4892], ["Ga", "3a", 0, 0, 0.1932], ["Pu", "3a", 0, 0, 0.6816], ["Br", "9b", 0.0249, 0.7112, 0.5905], ["Br", "9b", 0.0163, 0.3403, 0.7551]], "relaxed_in": "r²SCAN+rVV10", "starting_structure": "a calculated one from the Alexandria database"}, "ground_state": {"method": "r²SCAN+rVV10", "program": "dft", "energy_above_hull_meV_per_atom": 70}, "notes_on_the_results": {"notes": ["By their coarse meshes of k-points, the list's energies can be several meV off.", "The magnetic order is undecided, since the lowest states are too close to rank with confidence. One of them has opposed spins and no net moment, and the values are for another.", "This is the lowest state found from four collinear starts. The list's distances and energies, per Pu, are from rougher runs with fewer k-points, on the structure to which parallel spins first relaxed. With the two compared states relaxed and with the full k-points, the best other state lies 0.2 meV per Pu higher.", "Parallel spins gain 41 meV per Pu by a distortion that changes the crystal's symmetry, to which an opposed order led, and the comparison allows for that. Much of that gain may come from another filling of the f orbitals, and not from the atoms' moves.", "A distortion to a lower symmetry shifts atoms by up to 0.04 Å, which is averaged out in the structure that is given. Before that averaging, Pu has 6 Br at 2.86 to 2.90 Å.", "The list is from before parallel spins gained 41 meV per Pu, so its differences hold much of that gain, and aren't couplings of the spins."]}}